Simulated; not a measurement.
{"formula": "C13H13FO4", "space_group": "P2_1", "property": "band gap", "method": {"name": "HSE06, without phonons or spin–orbit coupling, but for the values that name the coupling", "program": "dft", "known_error": "In our tests on crystals of molecules or rare-gas atoms, HSE06's gap was 2 to 4.6 eV narrower than our G₀W₀'s and 3.8 narrower than one measured band gap, though 0.3 above one edge of absorption."}, "notes": ["Coordinates of k are in the reciprocal axes of the conventional cell."], "structure": {"cell": {"a": 6.086, "b": 10.53, "c": 8.704, "beta": 106.78}, "sites": [["C", "2a", 0.0256, 0, 0.2032], ["C", "2a", 0.023, 0.6995, 0.4383], ["C", "2a", 0.0298, 0.5552, 0.2137], ["C", "2a", 0.0439, 0.9805, 0.0348], ["C", "2a", 0.1192, 0.7932, 0.5504], ["C", "2a", 0.139, 0.656, 0.3324], ["C", "2a", 0.1482, 0.3974, 0.071], ["C", "2a", 0.221, 0.5043, 0.7891], ["C", "2a", 0.3334, 0.8428, 0.5567], ["C", "2a", 0.355, 0.7051, 0.3396], ["C", "2a", 0.371, 0.4115, 0.024], ["C", "2a", 0.3718, 0.6029, 0.8985], ["C", "2a", 0.4515, 0.7981, 0.4522], ["H", "2a", 0.0258, 0.8264, 0.6316], ["H", "2a", 0.1116, 0.9212, 0.2779], ["H", "2a", 0.1019, 0.2969, 0.0659], ["H", "2a", 0.1337, 0.0245, 0.768], ["H", "2a", 0.1432, 0.1596, 0.5665], ["H", "2a", 0.2132, 0.9412, 0.0404], ["H", "2a", 0.2265, 0.5095, 0.6652], ["H", "2a", 0.2736, 0.6854, 0.9168], ["H", "2a", 0.3813, 0.3369, 0.5413], ["H", "2a", 0.4106, 0.9171, 0.6412], ["H", "2a", 0.4443, 0.6704, 0.2568], ["H", "2a", 0.5023, 0.3457, 0.0907], ["H", "2a", 0.5153, 0.6319, 0.8547], ["O", "2a", 0.0128, 0.0967, 0.9465], ["O", "2a", 0.1768, 0.4466, 0.2283], ["O", "2a", 0.3239, 0.3867, 0.858], ["O", "2a", 0.4609, 0.5362, 0.0476], ["F", "2a", 0.1422, 0.1114, 0.2666]], "relaxed_in": "r²SCAN+rVV10", "starting_structure": "a measured one from the Crystallography Open Database"}, "values": {"band_gap_eV": 5.62, "gap_type": "indirect, but nearly direct", "valence_top_at": "Γ", "conduction_bottom_at": "zone-boundary point k = (0, 0, 0.5)", "least_direct_gap_eV": 5.63, "least_direct_gap_at": "Γ", "band_gap_with_spin_orbit_eV": 5.62}, "ground_state": {"method": "r²SCAN+rVV10", "program": "dft", "energy_above_hull_meV_per_atom": 269, "band_gap_eV": 4.49, "magnetic_order": "none"}, "notes_on_the_results": {"notes": ["Spin–orbit coupling doesn't change the gap in r²SCAN on this structure, and so is taken not to change HSE06's.", "The remaining notes are on the crystal's structure and ground state.", "Its volume ends 5% smaller than in the measured structure from which it began. The calculation leaves out thermal and zero-point expansion."]}, "run_times": {"this_property": ["HSE06 single point with band energies (62 atoms, 12 k-points, bands at 6 k-points): 51 s on 16 vCPUs (Intel Xeon).", "r²SCAN single point, 2 runs (62 atoms): 12 s (20 k-points) and 41 s (72 k-points) on 16 vCPUs (Intel Xeon).", "r²SCAN single point with band energies, 2 runs (62 atoms, 20 k-points): 31 s (bands at 27 k-points) and 42 s (bands at 58 k-points) on 16 vCPUs (Intel Xeon).", "r²SCAN+SOC single point with band energies (62 atoms, 20 k-points, with a search for the band edges over many further k-points): 3.4 min on 16 vCPUs (Intel Xeon).", "Together these used 1.7 vCPU-hours.", "Of these, the runs added for a study of the band edges with spin–orbit coupling (methods run: r²SCAN, r²SCAN+SOC) used 88 vCPU-minutes.", "A calculation may also rest on runs that weren't added for it."]}}